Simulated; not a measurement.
{"formula": "Sr2CeO4", "space_group": "Pbam", "property": "surface energy and band edges", "of": {"face": "(1 0 0)", "termination": "O, with O at 0.51 Å and Sr at 1.00 Å beneath it as cut"}, "method": {"name": "r²SCAN on a slab, with HSE06 for the band edges that are marked so", "program": "dft", "known_error": "In our tests on ten faces, ionisation energies were on average 0.4 eV off in HSE06 and 0.8 in r²SCAN, and up to 1.1 and 1.7 too low (MgO), and seven faces' affinities 0.3 and 0.4 eV off on average, and up to 0.9 and 1.2; the surface energy is untested."}, "notes": ["The band edges are the crystal's own, and leave out the face's states in the gap.", "The cut breaks 21.4 Sr–O (2.50 to 2.63 Å) bonds per nm², for the two new faces together.", "The slab is bare and stoichiometric. A learned potential (PET-OMat) chose its cut and starting positions, from which r²SCAN relaxed it, with its middle held. A reconstruction may have been missed.", "The remaining notes are on the crystal's structure and ground state.", "The gap in r²SCAN is typically 20 to 30% too narrow, by our tests."], "caution": "Some of these results are doubtful; see the notes after them.", "structure": {"cell": {"a": 6.118, "b": 10.336, "c": 3.617}, "sites": [["Sr", "4g", 0.0637, 0.3207, 0], ["Ce", "2b", 0, 0, 0.5], ["O", "4g", 0.2267, 0.0431, 0], ["O", "4h", 0.1434, 0.8058, 0.5]], "relaxed_in": "r²SCAN", "starting_structure": "a calculated one from the Materials Project", "slab": {"atoms": 42, "thickness_A": 18.4, "surface_cell": {"a": 3.62, "b": 10.34, "gamma": 90.0}}}, "values": {"surface_energy_J_per_m2": 1.22, "ionisation_energy_eV": 5.41, "electron_affinity_eV": 2.87, "ionisation_energy_hse06_eV": 6.14, "electron_affinity_hse06_eV": 1.97, "gap_at_face_eV": 2.31, "filled_surface_states_above_valence_top_eV": 0.23, "tensile_surface_stress_averaged_over_directions_N_per_m": -0.2, "outer_atoms_move_out_from_slab_middle_A": {"O": -0.28}}, "ground_state": {"method": "r²SCAN", "program": "dft", "energy_above_hull_meV_per_atom": 0, "magnetic_order": "none"}, "notes_on_the_results": {"notes": ["The surface stress isn't converged with thickness: a thinner slab gives -0.4 N/m."]}, "run_times": {"this_property": ["The learned potential PET-OMat, first guess at the structure, which DFT may not use (14 atoms): 7 s on 4 vCPUs (Intel Xeon).", "The learned potential PET-OMat, screening and relaxations of candidate slabs, 4 runs (at most 128 atoms): from 45 s (1 face) to 5.8 min (13 faces) on 16 vCPUs, summing to 8.5 min.", "r²SCAN relaxation in a fixed cell (28 atoms, 15 k-points, cell with vacuum, 5 steps): 67 s on 4 vCPUs (Intel Xeon Platinum 8488C).", "r²SCAN relaxation in a fixed cell, 5 runs (cell with vacuum): from 18 s (28 atoms, 10 k-points, 5 steps) to 41 s (42 atoms, 15 k-points, 4 steps) on 16 vCPUs (AMD EPYC), summing to 2.5 min.", "r²SCAN single point, 10 runs: from 13 s (14 atoms, 72 k-points) to 1.7 min (28 atoms, 24 k-points, cell with vacuum) on 4 vCPUs, summing to 6.7 min.", "r²SCAN single point, 2 runs (42 atoms, cell with vacuum): 25 s (12 k-points) and 29 s (24 k-points) on 16 vCPUs (AMD EPYC).", "r²SCAN single point with band energies, 3 runs (42 atoms, cell with vacuum): from 40 s to 57 s (both of those: 12 k-points, bands at 21 k-points) on 16 vCPUs (AMD EPYC), summing to 2.5 min.", "r²SCAN single point with band energies, 2 runs (14 atoms, bands at 1 k-point): 8 s (30 k-points) and 11 s (48 k-points) on 4 vCPUs (AMD EPYC).", "HSE06 single point with band energies (14 atoms, 48 k-points, bands at 2 k-points): 46 s on 16 vCPUs (AMD EPYC).", "HSE06 single point, 3 runs (28 atoms, cell with vacuum): from 2.7 min (4 k-points) to 6.9 min (8 k-points) on 16 vCPUs (AMD EPYC), summing to 15 min.", "Together these used 8.5 vCPU-hours.", "These runs were for 3 cuts of its faces together."]}}